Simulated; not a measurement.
{"material": "amorphous Mg₀.₇Al₀.₃O₁.₁₅ on GaN", "family": "amorphous insulators on GaN and silicon carbide", "design": {"channel": "GaN", "host": "Mg", "guest": "Al", "share": 0.3, "nitrogen": 0}, "what": "one periodic stack of amorphous Mg₀.₇Al₀.₃O₁.₁₅ and GaN(0001), with two interfaces", "formula": "Al18Ga120Mg42H18N120O78", "method": "Quenched from the melt with the learned potential PET-MAD, and partly relaxed in r²SCAN with the channel's inner planes held. The barriers use this stack's line-up, HSE06 edges for the channel, and dielectric-dependent PBE0 edges for the vibrating glass. The channel is two mirrored halves, whose backs are capped with hydrogen and face each other across a gap.", "check_against_measurements": {"summary": "Barriers for holes were compared with 18 photoemission values from three groups, mostly of simple oxides on GaN. A change of insulator within one group's values was 0.63 eV off, against 1.03 eV for predicting no change, but among the metal oxides alone it was hardly better than predicting no change. Barriers for electrons failed the same check (1.6 eV off, no better than no change), and oxynitrides, the interface's own dipole and the other properties are unchecked.", "properties": {"barrier for holes": {"bar": "missed, with an error in a change of 0.63 eV, where 0.5 was allowed and predicting no change gives 1.03", "least_change_taken_as_resolved": "0.65 eV"}}, "failed": {"barrier for electrons": "an error in a change of 1.63 eV, against a bar of 0.50 and 1.60 for predicting no change"}}, "known_limit": "Against 12 measured cases on GaN and SiC, ten of this method's conduction edges were within about 0.8 eV, as often high as low. MgO's was about 3 eV too low, and that of an oxide of Al and Ti 1.5 eV too high. So a change in the barrier for electrons between insulators was no better than predicting none.", "caveats": ["By our own rule, a cell is partly crystallised if its cations' strongest Bragg peak is over half a perfect crystal's. Glassy ones have 0.15 to 0.4 of it, and some lie between.", "The hybrid's gaps of these glasses can miss those of real films by about 2 eV either way. Silica's is 9.9 eV against a measured 8.9 (Afanas'ev and Stesmans, 2000), and MgO's barriers on GaN are 2.3 eV for holes and 0.1 for electrons, against a measured 1.2 and 2.8 (Supardan and colleagues, 2019)."], "why_null": "On GaN, this method put the conduction edge about 3 eV too low for MgO, and 1.5 eV too high for an oxide of Al and Ti, so it gives no barrier for electrons for insulators like those.", "against_photoemission": "This very pair wasn't compared. In the check's MgO on GaN, the insulator's conduction edge over the channel's valence edge is 2.91 eV below one group's measured value, and the barrier for holes is 1.12 eV above one group's measured value. This design may miss by another amount.", "quench_ps": 13.8, "partly_crystallised": false, "strongest_bragg_peak_of_the_cations": 0.347, "barriers_ev": {"electrons": null, "holes": 1.64}, "r2scan_gap_at_one_k_point_ev": 2.409, "largest_force_left_ev_angstrom": 0.113, "structure_from_learned_potential": {"lattice_angstrom": [[9.567, 5.524, 0.0], [-9.567, 5.524, 0.0], [0.0, 0.0, 45.864]], "sites_fractional": [["Ga", 0.0051, 0.4988, 0.6137], ["Ga", 0.1684, 0.8335, 0.6124], ["Ga", 0.0051, 0.9984, 0.6116], ["Ga", 0.1696, 0.3364, 0.6122], ["Ga", 0.339, 0.6687, 0.612], ["Ga", 0.3373, 0.167, 0.6096], ["Ga", 0.5026, 0.499, 0.6101], ["Ga", 0.6682, 0.8312, 0.6107], ["Ga", 0.5054, 0.0041, 0.6108], ["Ga", 0.6699, 0.3318, 0.612], ["Ga", 0.8351, 0.6644, 0.6116], ["Ga", 0.8352, 0.1645, 0.6113], ["N", 0.1698, 0.6671, 0.5991], ["N", 0.3346, 0.9981, 0.5975], ["N", 0.1696, 0.1688, 0.5979], ["N", 0.3353, 0.5008, 0.5975], ["N", 0.5034, 0.836, 0.5973], ["N", 0.5045, 0.333, 0.5972], ["N", 0.6695, 0.6654, 0.597], ["N", 0.8374, 0.9979, 0.5979], ["N", 0.6711, 0.1682, 0.597], ["N", 0.8378, 0.4978, 0.5986], ["N", 0.0028, 0.8315, 0.5977], ["N", 0.0024, 0.3332, 0.5981], ["Ga", 0.1668, 0.6666, 0.5558], ["Ga", 0.3332, 0.999, 0.5549], ["Ga", 0.1666, 0.1672, 0.5551], ["Ga", 0.3332, 0.5, 0.555], ["Ga", 0.5002, 0.8335, 0.555], ["Ga", 0.501, 0.3334, 0.5547], ["Ga", 0.6673, 0.6667, 0.5548], ["Ga", 0.8339, 0.9998, 0.5552], ["Ga", 0.6673, 0.167, 0.5548], ["Ga", 0.8341, 0.4996, 0.5557], ["Ga", 0.0004, 0.8331, 0.5552], ["Ga", 0.0004, 0.3338, 0.5554], ["N", 0.0, 0.5, 0.5412], ["N", 0.1667, 0.8333, 0.5412], ["N", 0.0, 0.0, 0.5412], ["N", 0.1667, 0.3333, 0.5412], ["N", 0.3333, 0.6667, 0.5412], ["N", 0.3333, 0.1667, 0.5412], ["N", 0.5, 0.5, 0.5412], ["N", 0.6667, 0.8333, 0.5412], ["N", 0.5, 0.0, 0.5412], ["N", 0.6667, 0.3333, 0.5412], ["N", 0.8333, 0.6667, 0.5412], ["N", 0.8333, 0.1667, 0.5412], ["Ga", 0.0, 0.5, 0.4985], ["Ga", 0.1667, 0.8333, 0.4985], ["Ga", 0.0, 0.0, 0.4985], ["Ga", 0.1667, 0.3333, 0.4985], ["Ga", 0.3333, 0.6667, 0.4985], ["Ga", 0.3333, 0.1667, 0.4985], ["Ga", 0.5, 0.5, 0.4985], ["Ga", 0.6667, 0.8333, 0.4985], ["Ga", 0.5, 0.0, 0.4985], ["Ga", 0.6667, 0.3333, 0.4985], ["Ga", 0.8333, 0.6667, 0.4985], ["Ga", 0.8333, 0.1667, 0.4985], ["N", 0.1667, 0.6667, 0.4845], ["N", 0.3333, 1.0, 0.4845], ["N", 0.1667, 0.1667, 0.4845], ["N", 0.3333, 0.5, 0.4845], ["N", 0.5, 0.8333, 0.4845], ["N", 0.5, 0.3333, 0.4845], ["N", 0.6667, 0.6667, 0.4845], ["N", 0.8333, 1.0, 0.4845], ["N", 0.6667, 0.1667, 0.4845], ["N", 0.8333, 0.5, 0.4845], ["N", 0.0, 0.8333, 0.4845], ["N", 1.0, 0.3333, 0.4845], ["Ga", 0.1667, 0.6667, 0.4419], ["Ga", 0.3333, 1.0, 0.4419], ["Ga", 0.1667, 0.1667, 0.4419], ["Ga", 0.3333, 0.5, 0.4419], ["Ga", 0.5, 0.8333, 0.4419], ["Ga", 0.5, 0.3333, 0.4419], ["Ga", 0.6667, 0.6667, 0.4419], ["Ga", 0.8333, 1.0, 0.4419], ["Ga", 0.6667, 0.1667, 0.4419], ["Ga", 0.8333, 0.5, 0.4419], ["Ga", 0.0, 0.8333, 0.4419], ["Ga", 1.0, 0.3333, 0.4419], ["N", 0.0, 0.5, 0.4279], ["N", 0.1667, 0.8333, 0.4279], ["N", 0.0, 0.0, 0.4279], ["N", 0.1667, 0.3333, 0.4279], ["N", 0.3333, 0.6667, 0.4279], ["N", 0.3333, 0.1667, 0.4279], ["N", 0.5, 0.5, 0.4279], ["N", 0.6667, 0.8333, 0.4279], ["N", 0.5, 0.0, 0.4279], ["N", 0.6667, 0.3333, 0.4279], ["N", 0.8333, 0.6667, 0.4279], ["N", 0.8333, 0.1667, 0.4279], ["Ga", 0.0, 0.5, 0.3852], ["Ga", 0.1667, 0.8333, 0.3852], ["Ga", 0.0, 0.0, 0.3852], ["Ga", 0.1667, 0.3333, 0.3852], ["Ga", 0.3333, 0.6667, 0.3852], ["Ga", 0.3333, 0.1667, 0.3852], ["Ga", 0.5, 0.5, 0.3852], ["Ga", 0.6667, 0.8333, 0.3852], ["Ga", 0.5, 0.0, 0.3852], ["Ga", 0.6667, 0.3333, 0.3852], ["Ga", 0.8333, 0.6667, 0.3852], ["Ga", 0.8333, 0.1667, 0.3852], ["N", 0.1667, 0.6667, 0.3713], ["N", 0.3333, 1.0, 0.3713], ["N", 0.1667, 0.1667, 0.3713], ["N", 0.3333, 0.5, 0.3713], ["N", 0.5, 0.8333, 0.3713], ["N", 0.5, 0.3333, 0.3713], ["N", 0.6667, 0.6667, 0.3713], ["N", 0.8333, 1.0, 0.3713], ["N", 0.6667, 0.1667, 0.3713], ["N", 0.8333, 0.5, 0.3713], ["N", 0.0, 0.8333, 0.3713], ["N", 1.0, 0.3333, 0.3713], ["H", 0.3333, 1.0, 0.349], ["H", 0.1667, 0.1667, 0.349], ["H", 0.3333, 0.5, 0.349], ["H", 0.5, 0.8333, 0.349], ["H", 0.6667, 0.6667, 0.349], ["H", 0.6667, 0.1667, 0.349], ["H", 0.8333, 0.5, 0.349], ["H", 0.0, 0.8333, 0.349], ["H", 1.0, 0.3333, 0.349], ["Ga", 0.0012, 0.4989, 0.9995], ["Ga", 0.1617, 0.8335, 0.0008], ["Ga", 0.999, 0.0045, 0.0004], ["Ga", 0.1701, 0.3353, 0.001], ["Ga", 0.3336, 0.6676, 0.9992], ["Ga", 0.3371, 0.1685, 0.0014], ["Ga", 0.5002, 0.4997, 0.9995], ["Ga", 0.6657, 0.8362, 0.9983], ["Ga", 0.4995, 0.9996, 0.001], ["Ga", 0.6706, 0.3351, 0.0005], ["Ga", 0.8354, 0.6675, 0.9997], ["Ga", 0.8354, 0.1692, 0.0008], ["N", 0.1664, 0.6669, 0.0134], ["N", 0.3319, 0.9984, 0.0145], ["N", 0.1681, 0.1676, 0.0143], ["N", 0.3351, 0.5025, 0.0139], ["N", 0.4999, 0.8323, 0.0138], ["N", 0.5035, 0.336, 0.0144], ["N", 0.6673, 0.6695, 0.0127], ["N", 0.8308, 0.0003, 0.0138], ["N", 0.6674, 0.1664, 0.0144], ["N", 0.8374, 0.5027, 0.0142], ["N", 0.9974, 0.8369, 0.0142], ["N", 0.0023, 0.3344, 0.0142], ["Ga", 0.1668, 0.6664, 0.0563], ["Ga", 0.3331, 0.9996, 0.0569], ["Ga", 0.1668, 0.1667, 0.0568], ["Ga", 0.334, 0.5007, 0.0565], ["Ga", 0.5002, 0.8329, 0.0564], ["Ga", 0.5008, 0.334, 0.0567], ["Ga", 0.6668, 0.6673, 0.0559], ["Ga", 0.8326, 0.9995, 0.0565], ["Ga", 0.6667, 0.1667, 0.0568], ["Ga", 0.8342, 0.5006, 0.0566], ["Ga", 0.9994, 0.8337, 0.0567], ["Ga", 0.0003, 0.3337, 0.0568], ["N", 0.0, 0.5, 0.0706], ["N", 0.1667, 0.8333, 0.0706], ["N", 0.0, 0.0, 0.0706], ["N", 0.1667, 0.3333, 0.0706], ["N", 0.3333, 0.6667, 0.0706], ["N", 0.3333, 0.1667, 0.0706], ["N", 0.5, 0.5, 0.0706], ["N", 0.6667, 0.8333, 0.0706], ["N", 0.5, 0.0, 0.0706], ["N", 0.6667, 0.3333, 0.0706], ["N", 0.8333, 0.6667, 0.0706], ["N", 0.8333, 0.1667, 0.0706], ["Ga", 0.0, 0.5, 0.1133], ["Ga", 0.1667, 0.8333, 0.1133], ["Ga", 0.0, 0.0, 0.1133], ["Ga", 0.1667, 0.3333, 0.1133], ["Ga", 0.3333, 0.6667, 0.1133], ["Ga", 0.3333, 0.1667, 0.1133], ["Ga", 0.5, 0.5, 0.1133], ["Ga", 0.6667, 0.8333, 0.1133], ["Ga", 0.5, 0.0, 0.1133], ["Ga", 0.6667, 0.3333, 0.1133], ["Ga", 0.8333, 0.6667, 0.1133], ["Ga", 0.8333, 0.1667, 0.1133], ["N", 0.1667, 0.6667, 0.1272], ["N", 0.3333, 1.0, 0.1272], ["N", 0.1667, 0.1667, 0.1272], ["N", 0.3333, 0.5, 0.1272], ["N", 0.5, 0.8333, 0.1272], ["N", 0.5, 0.3333, 0.1272], ["N", 0.6667, 0.6667, 0.1272], ["N", 0.8333, 1.0, 0.1272], ["N", 0.6667, 0.1667, 0.1272], ["N", 0.8333, 0.5, 0.1272], ["N", 0.0, 0.8333, 0.1272], ["N", 1.0, 0.3333, 0.1272], ["Ga", 0.1667, 0.6667, 0.1699], ["Ga", 0.3333, 1.0, 0.1699], ["Ga", 0.1667, 0.1667, 0.1699], ["Ga", 0.3333, 0.5, 0.1699], ["Ga", 0.5, 0.8333, 0.1699], ["Ga", 0.5, 0.3333, 0.1699], ["Ga", 0.6667, 0.6667, 0.1699], ["Ga", 0.8333, 1.0, 0.1699], ["Ga", 0.6667, 0.1667, 0.1699], ["Ga", 0.8333, 0.5, 0.1699], ["Ga", 0.0, 0.8333, 0.1699], ["Ga", 1.0, 0.3333, 0.1699], ["N", 0.0, 0.5, 0.1838], ["N", 0.1667, 0.8333, 0.1838], ["N", 0.0, 0.0, 0.1838], ["N", 0.1667, 0.3333, 0.1838], ["N", 0.3333, 0.6667, 0.1838], ["N", 0.3333, 0.1667, 0.1838], ["N", 0.5, 0.5, 0.1838], ["N", 0.6667, 0.8333, 0.1838], ["N", 0.5, 0.0, 0.1838], ["N", 0.6667, 0.3333, 0.1838], ["N", 0.8333, 0.6667, 0.1838], ["N", 0.8333, 0.1667, 0.1838], ["Ga", 0.0, 0.5, 0.2265], ["Ga", 0.1667, 0.8333, 0.2265], ["Ga", 0.0, 0.0, 0.2265], ["Ga", 0.1667, 0.3333, 0.2265], ["Ga", 0.3333, 0.6667, 0.2265], ["Ga", 0.3333, 0.1667, 0.2265], ["Ga", 0.5, 0.5, 0.2265], ["Ga", 0.6667, 0.8333, 0.2265], ["Ga", 0.5, 0.0, 0.2265], ["Ga", 0.6667, 0.3333, 0.2265], ["Ga", 0.8333, 0.6667, 0.2265], ["Ga", 0.8333, 0.1667, 0.2265], ["N", 0.1667, 0.6667, 0.2405], ["N", 0.3333, 1.0, 0.2405], ["N", 0.1667, 0.1667, 0.2405], ["N", 0.3333, 0.5, 0.2405], ["N", 0.5, 0.8333, 0.2405], ["N", 0.5, 0.3333, 0.2405], ["N", 0.6667, 0.6667, 0.2405], ["N", 0.8333, 1.0, 0.2405], ["N", 0.6667, 0.1667, 0.2405], ["N", 0.8333, 0.5, 0.2405], ["N", 0.0, 0.8333, 0.2405], ["N", 1.0, 0.3333, 0.2405], ["H", 0.3333, 1.0, 0.2627], ["H", 0.1667, 0.1667, 0.2627], ["H", 0.3333, 0.5, 0.2627], ["H", 0.5, 0.8333, 0.2627], ["H", 0.6667, 0.6667, 0.2627], ["H", 0.6667, 0.1667, 0.2627], ["H", 0.8333, 0.5, 0.2627], ["H", 0.0, 0.8333, 0.2627], ["H", 1.0, 0.3333, 0.2627], ["O", 0.6815, 0.1732, 0.703], ["Mg", 0.1765, 0.0125, 0.9415], ["O", 0.8349, 0.4622, 0.9139], ["Mg", 0.2744, 0.635, 0.8772], ["Mg", 0.6701, 0.8035, 0.7261], ["Mg", 0.339, 0.3194, 0.939], ["O", 0.6791, 0.1911, 0.9172], ["O", 0.3339, 0.6717, 0.9582], ["Mg", 0.205, 0.9796, 0.8295], ["O", 0.6456, 0.3074, 0.8589], ["O", 0.7094, 0.6143, 0.8042], ["Mg", 0.6697, 0.0297, 0.9419], ["O", 0.8664, 0.3772, 0.8227], ["O", 0.1693, 0.7063, 0.9073], ["Mg", 0.8573, 0.8039, 0.7897], ["Mg", 0.3506, 0.1462, 0.7232], ["Mg", 0.9955, 0.6476, 0.9384], ["Mg", 0.974, 0.247, 0.8754], ["O", 0.502, 0.3082, 0.6981], ["O", 0.4836, 0.2612, 0.806], ["O", 0.8344, 0.6587, 0.6515], ["O", 0.1127, 0.3586, 0.8429], ["O", 0.4807, 0.658, 0.7461], ["O", 0.662, 0.6543, 0.9129], ["Mg", 0.8318, 0.8298, 0.9413], ["Al", 0.0896, 0.0623, 0.7788], ["O", 0.0015, 0.4857, 0.9583], ["Mg", 0.8365, 0.3219, 0.6732], ["O", 0.5315, 0.3497, 0.9104], ["Mg", 0.2051, 0.8825, 0.7705], ["Mg", 0.501, 0.6612, 0.9387], ["Al", 0.1936, 0.0119, 0.67], ["O", 0.6108, 0.0965, 0.8137], ["O", 0.4961, 0.9936, 0.9606], ["Mg", 0.4965, 0.158, 0.9395], ["O", 0.8404, 0.668, 0.9591], ["O", 0.996, 0.3034, 0.9168], ["Mg", 0.4559, 0.8966, 0.8287], ["O", 0.1602, 0.1633, 0.9173], ["O", 0.1669, 0.6099, 0.7048], ["O", 0.5035, 0.1343, 0.7523], ["O", 0.0413, 0.7241, 0.7517], ["O", 0.8392, 0.6344, 0.8657], ["O", 0.9669, 0.8113, 0.7018], ["O", 0.1735, 0.8451, 0.6542], ["O", 0.1509, 0.8858, 0.8666], ["O", 0.9993, 0.3124, 0.6967], ["O", 0.5037, 0.4174, 0.7554], ["O", 0.8347, 0.9912, 0.7005], ["Mg", 0.1335, 0.6161, 0.7505], ["Al", 0.6762, 0.3303, 0.8971], ["O", 0.3578, 0.0201, 0.6937], ["Mg", 0.653, 0.3167, 0.729], ["Al", 0.5007, 0.6502, 0.668], ["O", 0.4985, 0.4978, 0.6504], ["O", 0.2581, 0.1635, 0.8502], ["Al", 0.7271, 0.2247, 0.8384], ["O", 0.8428, 0.1975, 0.7625], ["Mg", 0.0263, 0.6756, 0.8703], ["Mg", 0.672, 0.5028, 0.9403], ["Mg", 0.8762, 0.372, 0.7793], ["O", 0.0233, 0.9963, 0.6523], ["O", 0.1762, 0.3343, 0.9602], ["Al", 0.8962, 0.6722, 0.7288], ["Mg", 0.4843, 0.5136, 0.7229], ["Mg", 0.3136, 0.8359, 0.9442], ["Al", 0.5038, 0.1696, 0.6714], ["O", 0.6348, 0.9256, 0.7557], ["Mg", 0.6693, 0.9909, 0.6724], ["O", 0.7862, 0.1414, 0.8606], ["O", 0.1453, 0.8292, 0.9605], ["Al", 0.4753, 0.7744, 0.7711], ["Mg", 0.7157, 0.5033, 0.8378], ["Mg", 0.0976, 0.029, 0.883], ["Mg", 0.3586, 0.2821, 0.7802], ["O", 0.9416, 0.0121, 0.7568], ["O", 0.3345, 0.7889, 0.7545], ["Al", 0.4928, 0.1203, 0.7912], ["O", 0.8317, 0.1546, 0.6513], ["O", 0.8271, 0.5232, 0.7038], ["Mg", 0.8293, 0.8186, 0.6722], ["Al", 0.0604, 0.4678, 0.8235], ["O", 0.3497, 0.5443, 0.9063], ["Al", 0.6725, 0.5283, 0.7701], ["O", 0.1809, 0.1291, 0.6968], ["O", 0.6865, 0.3368, 0.9609], ["O", 0.5245, 0.4865, 0.8495], ["O", 0.0141, 0.4969, 0.6548], ["O", 0.0795, 0.4992, 0.7855], ["Mg", 0.356, 0.8527, 0.6716], ["Al", 0.7982, 0.0308, 0.7742], ["Mg", 0.9972, 0.6598, 0.675], ["O", 0.8022, 0.9421, 0.8048], ["Mg", 0.8049, 0.9851, 0.8457], ["O", 0.7687, 0.6943, 0.7496], ["Mg", 0.4555, 0.2859, 0.8466], ["O", 0.4828, 0.7543, 0.8085], ["Al", 0.1427, 0.219, 0.836], ["O", 0.7611, 0.4382, 0.7621], ["O", 0.6564, 0.8156, 0.6511], ["O", 0.8484, 0.1776, 0.9597], ["O", 0.0611, 0.9147, 0.799], ["O", 0.3435, 0.1623, 0.6505], ["O", 0.168, 0.3385, 0.6531], ["Mg", 0.5003, 0.5099, 0.89], ["Al", 0.7885, 0.7423, 0.8838], ["Mg", 0.179, 0.4951, 0.9366], ["O", 0.0012, 0.0938, 0.8572], ["O", 0.1238, 0.6009, 0.8493], ["O", 0.3304, 0.9953, 0.9168], ["O", 0.9333, 0.8695, 0.9044], ["O", 0.3603, 0.6796, 0.6522], ["O", 0.9936, 0.0191, 0.9595], ["Al", 0.2781, 0.8784, 0.888], ["O", 0.3407, 0.9619, 0.8043], ["Al", 0.0376, 0.1896, 0.94], ["O", 0.5063, 0.8511, 0.6987], ["Mg", 0.0016, 0.1603, 0.6706], ["Mg", 0.3314, 0.3284, 0.6725], ["Al", 0.8474, 0.3306, 0.9385], ["Mg", 0.5262, 0.9976, 0.7282], ["Mg", 0.5878, 0.6719, 0.8281], ["O", 0.6664, 0.8484, 0.9562], ["Mg", 0.6722, 0.5004, 0.6744], ["O", 0.661, 0.3205, 0.6531], ["Mg", 0.3591, 0.6812, 0.7177], ["Mg", 0.0076, 0.9925, 0.7184], ["O", 0.3434, 0.1689, 0.9614], ["O", 0.5145, 0.0236, 0.6512], ["O", 0.1712, 0.2193, 0.7981], ["O", 0.3924, 0.8418, 0.8689], ["Al", 0.1457, 0.4675, 0.6805], ["O", 0.6286, 0.6561, 0.6952], ["O", 0.4965, 0.4954, 0.9591], ["O", 0.7032, 0.7958, 0.8595], ["O", 0.3427, 0.5079, 0.6943], ["Mg", 0.8534, 0.1733, 0.721], ["O", 0.231, 0.0866, 0.7571]]}, "structure_after_r2scan": {"lattice_angstrom": [[9.567, 5.524, 0.0], [-9.567, 5.524, 0.0], [0.0, 0.0, 45.864]], "sites_fractional": [["Ga", 0.0027, 0.4979, 0.6137], ["Ga", 0.1658, 0.8326, 0.6127], ["Ga", 0.0021, 0.9974, 0.6114], ["Ga", 0.167, 0.3348, 0.6125], ["Ga", 0.3363, 0.6676, 0.612], ["Ga", 0.3353, 0.1656, 0.6104], ["Ga", 0.4998, 0.4979, 0.6103], ["Ga", 0.6653, 0.8298, 0.6108], ["Ga", 0.5032, 0.0032, 0.6109], ["Ga", 0.6672, 0.3308, 0.6123], ["Ga", 0.8324, 0.6633, 0.6117], ["Ga", 0.8325, 0.1636, 0.6113], ["N", 0.1675, 0.6665, 0.5991], ["N", 0.3325, 0.9973, 0.5976], ["N", 0.1682, 0.1679, 0.5981], ["N", 0.3328, 0.4997, 0.5976], ["N", 0.501, 0.8352, 0.5973], ["N", 0.502, 0.3319, 0.5975], ["N", 0.6668, 0.6642, 0.597], ["N", 0.8346, 0.9968, 0.5979], ["N", 0.6687, 0.1676, 0.597], ["N", 0.8353, 0.4968, 0.5986], ["N", 0.0005, 0.8305, 0.5977], ["N", 0.0004, 0.3324, 0.5981], ["Ga", 0.1666, 0.6666, 0.556], ["Ga", 0.333, 0.9991, 0.5551], ["Ga", 0.1667, 0.1673, 0.5554], ["Ga", 0.3329, 0.4999, 0.5552], ["Ga", 0.5001, 0.8336, 0.5551], ["Ga", 0.5008, 0.3333, 0.555], ["Ga", 0.6671, 0.6666, 0.5549], ["Ga", 0.8336, 0.9996, 0.5553], ["Ga", 0.6671, 0.1671, 0.555], ["Ga", 0.8339, 0.4994, 0.5558], ["Ga", 0.0002, 0.8329, 0.5553], ["Ga", 0.0003, 0.3337, 0.5556], ["N", 0.0, 0.5, 0.5412], ["N", 0.1667, 0.8333, 0.5412], ["N", 0.0, 0.0, 0.5412], ["N", 0.1667, 0.3333, 0.5412], ["N", 0.3333, 0.6667, 0.5412], ["N", 0.3333, 0.1667, 0.5412], ["N", 0.5, 0.5, 0.5412], ["N", 0.6667, 0.8333, 0.5412], ["N", 0.5, 0.0, 0.5412], ["N", 0.6667, 0.3333, 0.5412], ["N", 0.8333, 0.6667, 0.5412], ["N", 0.8333, 0.1667, 0.5412], ["Ga", 0.0, 0.5, 0.4985], ["Ga", 0.1667, 0.8333, 0.4985], ["Ga", 0.0, 0.0, 0.4985], ["Ga", 0.1667, 0.3333, 0.4985], ["Ga", 0.3333, 0.6667, 0.4985], ["Ga", 0.3333, 0.1667, 0.4985], ["Ga", 0.5, 0.5, 0.4985], ["Ga", 0.6667, 0.8333, 0.4985], ["Ga", 0.5, 0.0, 0.4985], ["Ga", 0.6667, 0.3333, 0.4985], ["Ga", 0.8333, 0.6667, 0.4985], ["Ga", 0.8333, 0.1667, 0.4985], ["N", 0.1667, 0.6667, 0.4845], ["N", 0.3333, 1.0, 0.4845], ["N", 0.1667, 0.1667, 0.4845], ["N", 0.3333, 0.5, 0.4845], ["N", 0.5, 0.8333, 0.4845], ["N", 0.5, 0.3333, 0.4845], ["N", 0.6667, 0.6667, 0.4845], ["N", 0.8333, 1.0, 0.4845], ["N", 0.6667, 0.1667, 0.4845], ["N", 0.8333, 0.5, 0.4845], ["N", 0.0, 0.8333, 0.4845], ["N", 1.0, 0.3333, 0.4845], ["Ga", 0.1667, 0.6667, 0.4419], ["Ga", 0.3333, 1.0, 0.4419], ["Ga", 0.1667, 0.1667, 0.4419], ["Ga", 0.3333, 0.5, 0.4419], ["Ga", 0.5, 0.8333, 0.4419], ["Ga", 0.5, 0.3333, 0.4419], ["Ga", 0.6667, 0.6667, 0.4419], ["Ga", 0.8333, 1.0, 0.4419], ["Ga", 0.6667, 0.1667, 0.4419], ["Ga", 0.8333, 0.5, 0.4419], ["Ga", 0.0, 0.8333, 0.4419], ["Ga", 1.0, 0.3333, 0.4419], ["N", 0.0, 0.5, 0.4279], ["N", 0.1667, 0.8333, 0.4279], ["N", 0.0, 0.0, 0.4279], ["N", 0.1667, 0.3333, 0.4279], ["N", 0.3333, 0.6667, 0.4279], ["N", 0.3333, 0.1667, 0.4279], ["N", 0.5, 0.5, 0.4279], ["N", 0.6667, 0.8333, 0.4279], ["N", 0.5, 0.0, 0.4279], ["N", 0.6667, 0.3333, 0.4279], ["N", 0.8333, 0.6667, 0.4279], ["N", 0.8333, 0.1667, 0.4279], ["Ga", 0.0, 0.5, 0.3852], ["Ga", 0.1667, 0.8333, 0.3852], ["Ga", 0.0, 0.0, 0.3852], ["Ga", 0.1667, 0.3333, 0.3852], ["Ga", 0.3333, 0.6667, 0.3852], ["Ga", 0.3333, 0.1667, 0.3852], ["Ga", 0.5, 0.5, 0.3852], ["Ga", 0.6667, 0.8333, 0.3852], ["Ga", 0.5, 0.0, 0.3852], ["Ga", 0.6667, 0.3333, 0.3852], ["Ga", 0.8333, 0.6667, 0.3852], ["Ga", 0.8333, 0.1667, 0.3852], ["N", 0.1667, 0.6667, 0.3713], ["N", 0.3333, 1.0, 0.3713], ["N", 0.1667, 0.1667, 0.3713], ["N", 0.3333, 0.5, 0.3713], ["N", 0.5, 0.8333, 0.3713], ["N", 0.5, 0.3333, 0.3713], ["N", 0.6667, 0.6667, 0.3713], ["N", 0.8333, 1.0, 0.3713], ["N", 0.6667, 0.1667, 0.3713], ["N", 0.8333, 0.5, 0.3713], ["N", 0.0, 0.8333, 0.3713], ["N", 1.0, 0.3333, 0.3713], ["H", 0.3333, 1.0, 0.349], ["H", 0.1667, 0.1667, 0.349], ["H", 0.3333, 0.5, 0.349], ["H", 0.5, 0.8333, 0.349], ["H", 0.6667, 0.6667, 0.349], ["H", 0.6667, 0.1667, 0.349], ["H", 0.8333, 0.5, 0.349], ["H", 0.0, 0.8333, 0.349], ["H", 1.0, 0.3333, 0.349], ["Ga", 0.9989, 0.4988, 0.9994], ["Ga", 0.1596, 0.8334, 0.0007], ["Ga", 0.997, 0.0044, 0.0005], ["Ga", 0.1679, 0.3354, 0.001], ["Ga", 0.3314, 0.6678, 0.9991], ["Ga", 0.3348, 0.1684, 0.0011], ["Ga", 0.4977, 0.4991, 0.9995], ["Ga", 0.6635, 0.8362, 0.9984], ["Ga", 0.4974, 0.9998, 0.0008], ["Ga", 0.6686, 0.3349, 0.0004], ["Ga", 0.8331, 0.6672, 0.9997], ["Ga", 0.8338, 0.1689, 0.0006], ["N", 0.1643, 0.6668, 0.0134], ["N", 0.3302, 0.9987, 0.0144], ["N", 0.1663, 0.1679, 0.0143], ["N", 0.3331, 0.5027, 0.0139], ["N", 0.498, 0.8327, 0.0138], ["N", 0.5016, 0.3356, 0.0144], ["N", 0.6652, 0.6692, 0.0127], ["N", 0.8291, 0.0003, 0.0139], ["N", 0.666, 0.1662, 0.0142], ["N", 0.8356, 0.5027, 0.0142], ["N", 0.9955, 0.8366, 0.0142], ["N", 0.0004, 0.3344, 0.0142], ["Ga", 0.1665, 0.6664, 0.0562], ["Ga", 0.333, 0.9997, 0.0567], ["Ga", 0.1666, 0.1667, 0.0567], ["Ga", 0.3337, 0.5007, 0.0564], ["Ga", 0.5, 0.833, 0.0563], ["Ga", 0.5006, 0.334, 0.0566], ["Ga", 0.6666, 0.6673, 0.0558], ["Ga", 0.8324, 0.9996, 0.0565], ["Ga", 0.6666, 0.1666, 0.0566], ["Ga", 0.834, 0.5006, 0.0565], ["Ga", 0.9992, 0.8337, 0.0566], ["Ga", 0.0001, 0.3338, 0.0567], ["N", 0.0, 0.5, 0.0706], ["N", 0.1667, 0.8333, 0.0706], ["N", 0.0, 0.0, 0.0706], ["N", 0.1667, 0.3333, 0.0706], ["N", 0.3333, 0.6667, 0.0706], ["N", 0.3333, 0.1667, 0.0706], ["N", 0.5, 0.5, 0.0706], ["N", 0.6667, 0.8333, 0.0706], ["N", 0.5, 0.0, 0.0706], ["N", 0.6667, 0.3333, 0.0706], ["N", 0.8333, 0.6667, 0.0706], ["N", 0.8333, 0.1667, 0.0706], ["Ga", 0.0, 0.5, 0.1133], ["Ga", 0.1667, 0.8333, 0.1133], ["Ga", 0.0, 0.0, 0.1133], ["Ga", 0.1667, 0.3333, 0.1133], ["Ga", 0.3333, 0.6667, 0.1133], ["Ga", 0.3333, 0.1667, 0.1133], ["Ga", 0.5, 0.5, 0.1133], ["Ga", 0.6667, 0.8333, 0.1133], ["Ga", 0.5, 0.0, 0.1133], ["Ga", 0.6667, 0.3333, 0.1133], ["Ga", 0.8333, 0.6667, 0.1133], ["Ga", 0.8333, 0.1667, 0.1133], ["N", 0.1667, 0.6667, 0.1272], ["N", 0.3333, 1.0, 0.1272], ["N", 0.1667, 0.1667, 0.1272], ["N", 0.3333, 0.5, 0.1272], ["N", 0.5, 0.8333, 0.1272], ["N", 0.5, 0.3333, 0.1272], ["N", 0.6667, 0.6667, 0.1272], ["N", 0.8333, 1.0, 0.1272], ["N", 0.6667, 0.1667, 0.1272], ["N", 0.8333, 0.5, 0.1272], ["N", 0.0, 0.8333, 0.1272], ["N", 1.0, 0.3333, 0.1272], ["Ga", 0.1667, 0.6667, 0.1699], ["Ga", 0.3333, 1.0, 0.1699], ["Ga", 0.1667, 0.1667, 0.1699], ["Ga", 0.3333, 0.5, 0.1699], ["Ga", 0.5, 0.8333, 0.1699], ["Ga", 0.5, 0.3333, 0.1699], ["Ga", 0.6667, 0.6667, 0.1699], ["Ga", 0.8333, 1.0, 0.1699], ["Ga", 0.6667, 0.1667, 0.1699], ["Ga", 0.8333, 0.5, 0.1699], ["Ga", 0.0, 0.8333, 0.1699], ["Ga", 1.0, 0.3333, 0.1699], ["N", 0.0, 0.5, 0.1838], ["N", 0.1667, 0.8333, 0.1838], ["N", 0.0, 0.0, 0.1838], ["N", 0.1667, 0.3333, 0.1838], ["N", 0.3333, 0.6667, 0.1838], ["N", 0.3333, 0.1667, 0.1838], ["N", 0.5, 0.5, 0.1838], ["N", 0.6667, 0.8333, 0.1838], ["N", 0.5, 0.0, 0.1838], ["N", 0.6667, 0.3333, 0.1838], ["N", 0.8333, 0.6667, 0.1838], ["N", 0.8333, 0.1667, 0.1838], ["Ga", 0.0, 0.5, 0.2265], ["Ga", 0.1667, 0.8333, 0.2265], ["Ga", 0.0, 0.0, 0.2265], ["Ga", 0.1667, 0.3333, 0.2265], ["Ga", 0.3333, 0.6667, 0.2265], ["Ga", 0.3333, 0.1667, 0.2265], ["Ga", 0.5, 0.5, 0.2265], ["Ga", 0.6667, 0.8333, 0.2265], ["Ga", 0.5, 0.0, 0.2265], ["Ga", 0.6667, 0.3333, 0.2265], ["Ga", 0.8333, 0.6667, 0.2265], ["Ga", 0.8333, 0.1667, 0.2265], ["N", 0.1667, 0.6667, 0.2405], ["N", 0.3333, 1.0, 0.2405], ["N", 0.1667, 0.1667, 0.2405], ["N", 0.3333, 0.5, 0.2405], ["N", 0.5, 0.8333, 0.2405], ["N", 0.5, 0.3333, 0.2405], ["N", 0.6667, 0.6667, 0.2405], ["N", 0.8333, 1.0, 0.2405], ["N", 0.6667, 0.1667, 0.2405], ["N", 0.8333, 0.5, 0.2405], ["N", 0.0, 0.8333, 0.2405], ["N", 1.0, 0.3333, 0.2405], ["H", 0.3333, 1.0, 0.2627], ["H", 0.1667, 0.1667, 0.2627], ["H", 0.3333, 0.5, 0.2627], ["H", 0.5, 0.8333, 0.2627], ["H", 0.6667, 0.6667, 0.2627], ["H", 0.6667, 0.1667, 0.2627], ["H", 0.8333, 0.5, 0.2627], ["H", 0.0, 0.8333, 0.2627], ["H", 1.0, 0.3333, 0.2627], ["O", 0.6659, 0.1711, 0.7015], ["Mg", 0.1702, 0.0118, 0.9413], ["O", 0.8292, 0.4621, 0.9136], ["Mg", 0.2651, 0.6323, 0.8768], ["Mg", 0.6588, 0.8022, 0.7259], ["Mg", 0.3314, 0.3179, 0.9388], ["O", 0.6747, 0.1911, 0.9173], ["O", 0.329, 0.6714, 0.9583], ["Mg", 0.1943, 0.9774, 0.8296], ["O", 0.6382, 0.3073, 0.8587], ["O", 0.6983, 0.6135, 0.8043], ["Mg", 0.6661, 0.0296, 0.9417], ["O", 0.8595, 0.3721, 0.8226], ["O", 0.1612, 0.7047, 0.9075], ["Mg", 0.846, 0.8033, 0.7896], ["Mg", 0.3418, 0.1424, 0.7233], ["Mg", 0.9904, 0.6468, 0.9384], ["Mg", 0.9655, 0.2477, 0.8752], ["O", 0.4965, 0.307, 0.6986], ["O", 0.4711, 0.2566, 0.8064], ["O", 0.829, 0.6569, 0.6515], ["O", 0.1074, 0.3594, 0.8431], ["O", 0.472, 0.6555, 0.7463], ["O", 0.6544, 0.6523, 0.9131], ["Mg", 0.8257, 0.8288, 0.9415], ["Al", 0.0787, 0.0602, 0.7789], ["O", 0.9961, 0.4853, 0.9583], ["Mg", 0.8318, 0.3217, 0.6729], ["O", 0.5259, 0.3475, 0.9105], ["Mg", 0.1944, 0.881, 0.7706], ["Mg", 0.4954, 0.6598, 0.9389], ["Al", 0.1844, 0.0099, 0.6695], ["O", 0.6003, 0.0938, 0.814], ["O", 0.492, 0.9941, 0.9604], ["Mg", 0.4906, 0.1576, 0.939], ["O", 0.8352, 0.667, 0.9592], ["O", 0.9903, 0.3041, 0.9167], ["Mg", 0.4444, 0.8936, 0.8285], ["O", 0.1521, 0.1623, 0.9173], ["O", 0.158, 0.6041, 0.7052], ["O", 0.4932, 0.1308, 0.7528], ["O", 0.033, 0.723, 0.7516], ["O", 0.8292, 0.6348, 0.8656], ["O", 0.9602, 0.8109, 0.7017], ["O", 0.1692, 0.8451, 0.6545], ["O", 0.1402, 0.8835, 0.8668], ["O", 0.9898, 0.3079, 0.6968], ["O", 0.4954, 0.4156, 0.7559], ["O", 0.8268, 0.9897, 0.7001], ["Mg", 0.1241, 0.6146, 0.7503], ["Al", 0.671, 0.3289, 0.8968], ["O", 0.3623, 0.0177, 0.6955], ["Mg", 0.642, 0.3136, 0.73], ["Al", 0.4943, 0.6481, 0.6683], ["O", 0.493, 0.4961, 0.6505], ["O", 0.2479, 0.1614, 0.8506], ["Al", 0.7179, 0.2226, 0.8384], ["O", 0.831, 0.1951, 0.762], ["Mg", 0.0154, 0.6727, 0.8701], ["Mg", 0.6669, 0.5012, 0.9401], ["Mg", 0.8679, 0.3696, 0.7793], ["O", 0.0176, 0.9951, 0.652], ["O", 0.1699, 0.334, 0.9602], ["Al", 0.8885, 0.672, 0.7288], ["Mg", 0.4769, 0.5116, 0.7232], ["Mg", 0.3091, 0.8356, 0.9439], ["Al", 0.5096, 0.1668, 0.6736], ["O", 0.6238, 0.9237, 0.7556], ["Mg", 0.6631, 0.9867, 0.6721], ["O", 0.7762, 0.1408, 0.8613], ["O", 0.1412, 0.8288, 0.9605], ["Al", 0.4658, 0.7725, 0.771], ["Mg", 0.7047, 0.5035, 0.8379], ["Mg", 0.0876, 0.0286, 0.883], ["Mg", 0.3484, 0.2798, 0.7804], ["O", 0.9306, 0.0101, 0.757], ["O", 0.3268, 0.789, 0.7539], ["Al", 0.4821, 0.117, 0.7916], ["O", 0.8261, 0.1528, 0.6511], ["O", 0.8215, 0.5233, 0.7039], ["Mg", 0.8217, 0.8155, 0.6723], ["Al", 0.0527, 0.4659, 0.8233], ["O", 0.3421, 0.5434, 0.9065], ["Al", 0.6643, 0.527, 0.7703], ["O", 0.1739, 0.1243, 0.6968], ["O", 0.683, 0.3367, 0.9609], ["O", 0.5142, 0.4851, 0.8497], ["O", 0.0098, 0.4952, 0.6548], ["O", 0.0716, 0.4969, 0.7853], ["Mg", 0.3517, 0.8515, 0.6717], ["Al", 0.7862, 0.0289, 0.7742], ["Mg", 0.9911, 0.6581, 0.6753], ["O", 0.7899, 0.9404, 0.8049], ["Mg", 0.794, 0.9844, 0.8458], ["O", 0.7601, 0.6915, 0.7496], ["Mg", 0.4453, 0.2842, 0.8469], ["O", 0.4705, 0.7508, 0.8084], ["Al", 0.1337, 0.2176, 0.8362], ["O", 0.7514, 0.4355, 0.7627], ["O", 0.6509, 0.8126, 0.651], ["O", 0.8456, 0.1773, 0.9595], ["O", 0.0498, 0.9129, 0.7991], ["O", 0.3386, 0.157, 0.6512], ["O", 0.1622, 0.3348, 0.6534], ["Mg", 0.4924, 0.5085, 0.8901], ["Al", 0.7794, 0.7425, 0.8839], ["Mg", 0.1731, 0.495, 0.9364], ["O", 0.991, 0.093, 0.8571], ["O", 0.113, 0.5983, 0.8492], ["O", 0.3231, 0.9938, 0.9166], ["O", 0.9235, 0.8703, 0.9044], ["O", 0.3555, 0.6779, 0.6522], ["O", 0.9893, 0.019, 0.9597], ["Al", 0.2681, 0.8761, 0.8879], ["O", 0.3294, 0.9586, 0.8045], ["Al", 0.0307, 0.1895, 0.9401], ["O", 0.5003, 0.8443, 0.6986], ["Mg", 0.9943, 0.1573, 0.6708], ["Mg", 0.3276, 0.3245, 0.6727], ["Al", 0.8426, 0.3309, 0.9381], ["Mg", 0.5044, 0.9885, 0.728], ["Mg", 0.5768, 0.671, 0.8283], ["O", 0.6615, 0.8474, 0.9566], ["Mg", 0.6658, 0.498, 0.6747], ["O", 0.658, 0.32, 0.6532], ["Mg", 0.35, 0.6757, 0.7178], ["Mg", 1.0, 0.9911, 0.7188], ["O", 0.3376, 0.1682, 0.9612], ["O", 0.5109, 0.0201, 0.6512], ["O", 0.1603, 0.2163, 0.7984], ["O", 0.3814, 0.8394, 0.8686], ["Al", 0.1383, 0.4626, 0.681], ["O", 0.6218, 0.654, 0.6954], ["O", 0.4907, 0.4935, 0.9591], ["O", 0.6918, 0.7951, 0.86], ["O", 0.3344, 0.5032, 0.6944], ["Mg", 0.84, 0.1685, 0.7206], ["O", 0.2197, 0.084, 0.757]]}, "definitions": "The barrier for holes is the channel's valence edge less the insulator's, and that for electrons is the insulator's conduction edge less the channel's. By our own rule, the glass's valence edge passes over one filled level for every 20 anions, which in oxides usually puts it 0.2 to 0.7 eV under the highest, and with nitrogen can put it further. Its conduction edge passes over up to as many empty levels that are spread over fewer than ten atoms.", "run_times": ["r²SCAN and HSE06 on the channel's crystal (4 atoms): 11 s on 16 vCPUs (Intel Xeon).", "melt, quench and vibrations of the glass with PET-MAD, 6 runs (129 atoms): 3,215 to 3,412 s each on 4 vCPUs (AMD EPYC).", "r²SCAN relaxation of the glass in the DFT code, 6 runs (129 atoms): 93 to 545 s each on 16 vCPUs (AMD EPYC, Intel Xeon).", "levels of the glass in the DFT code, once with HSE06 and twice with dielectric-dependent PBE0, 6 runs (129 atoms): 276 to 616 s each on 16 vCPUs (AMD EPYC, Intel Xeon).", "melt and quench of the insulator on the channel with PET-MAD, 10 runs (306 atoms): 802 to 1,807 s each on 16 vCPUs (AMD EPYC, Intel Xeon).", "r²SCAN relaxation of the stack in the DFT code, 10 runs (396 atoms): 288 to 1,041 s each on 16 vCPUs (AMD EPYC, Intel Xeon)."]}